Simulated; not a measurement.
{"formula": "Y2FeIrAl4", "space_group": "Amm2", "property": "altermagnetism and spin splitting", "method": {"name": "r²SCAN", "program": "dft", "known_error": "Its classing of a given order agreed with a second analysis for all 137 antiferromagnets in our tests, so it is as sure as the calculated order and structure."}, "notes": ["The values leave out spin–orbit coupling.", "The remaining notes are on the crystal's structure and ground state.", "r²SCAN puts the magnetic metals Cr, Fe and Co too low in energy beside many of their compounds, so one that has been made can seem unstable, most of all where that element is among its competing phases.", "A non-collinear magnetic order, of which none was calculated, may be lower.", "r²SCAN can give a metal moments that are too large, or that the real one lacks, and can choose the wrong order."], "structure": {"cell": {"a": 7.033, "b": 4.118, "c": 10.345}, "sites": [["Y", "2a", 0, 0, 0], ["Y", "2b", 0.5, 0, 0.1323], ["Fe", "2a", 0, 0, 0.2774], ["Ir", "2b", 0.5, 0, 0.8534], ["Al", "4c", 0.1933, 0, 0.7201], ["Al", "4c", 0.3039, 0, 0.4119]], "relaxed_in": "r²SCAN", "starting_structure": "a calculated one from the Open Quantum Materials Database"}, "values": {"is_altermagnet": false, "largest_spin_moment_within_a_sphere_μB": 2.29}, "ground_state": {"method": "r²SCAN", "program": "dft", "energy_above_hull_meV_per_atom": 87, "magnetic_order": "antiferromagnetic"}, "notes_on_the_results": {"notes": ["In the calculated order, spins are parallel out to 5.57 Å, and opposed in all of the Fe–Fe pairs at 7.03 Å and in none at 8.06 Å. The real crystal's pattern can be another.", "It isn't an altermagnet, since a translation takes one spin's atoms to the other's, which makes the two spins' bands the same at every k-point. None of the orders that were searched is one."]}}